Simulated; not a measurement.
{"formula": "Li2PdF6", "space_group": "P4_2/mnm", "property": "orbital make-up of the electronic states", "method": {"name": "r²SCAN, with Löwdin's projections of the states", "program": "our DFT code", "known_error": "In our tests on 61 crystals, our DFT code and VASP agreed within 0.05 eV on a centre and 1 point on a share nine times in ten, but another choice of orbitals often changes a share by 10 to 60% of itself, and typically moves a centre by 0.1 eV, or by 0.3 for an early metal's d and 0.7 for a metal's p."}, "notes": ["Our DFT code projects the states on free atoms' orbitals, made orthogonal by Löwdin's method, and our own script averages over energy, so counts and shares are approximate.", "A shell's centre is the mean energy of the middle 80% of its filled states, over all its element's atoms, and its marks are the means around their 10% and 90% points. Its count includes its share of the bonds, so a formally empty shell has one too.", "What a shell has below the lowest energy that is counted, as in the 2s bands of N, O and F, is left out, so its count can be short.", "Energies are from the valence-band top, and states are counted down to −12 eV. A shell may have gaps between its marks, so its centre is a mean and needn't be a level. Weight in a distant band can pull a mark far out, and the centre too.", "The shares of the highest filled and the lowest empty state are means over any states that are degenerate with them. Those within 0.3 eV can differ, since a flatter band nearby can outweigh that state.", "The rest of the states lies in shells that aren't named, such as most elements' outer s, or in no orbital, as between the atoms. Most metals' empty p shells aren't projected on, so their neighbours' counts and shares take in part of that weight.", "The remaining notes are on the crystal's structure and ground state.", "In our tests on compounds of Rh, Ir, Pd, Pt or Au with oxygen or a halogen, the gap in r²SCAN was typically 30 to 50% narrower than HSE06's, which may itself be too wide."], "values": {"filled_shells": {"Pd 4d": {"electrons_per_atom": 7.5, "centre_eV": -3.31, "lower_mark_eV": -5.7, "upper_mark_eV": -0.2}, "F 2p": {"electrons_per_atom": 5.6, "centre_eV": -2.62, "lower_mark_eV": -5.0, "upper_mark_eV": -0.9}}, "shares_within_0.3_eV_of_the_valence_band_top_percent": {"F 2p": 57, "Pd 4d": 41, "the rest": 2}, "shares_within_0.3_eV_of_the_conduction_band_bottom_percent": {"Pd 4d": 51, "F 2p": 45, "the rest": 5}, "shares_of_the_highest_filled_state_percent": {"F 2p": 61, "Pd 4d": 39, "the rest": 1}, "shares_of_the_lowest_empty_state_percent": {"Pd 4d": 53, "F 2p": 41, "the rest": 6}}, "structure": {"cell": {"a": 4.614, "c": 9.011}, "sites": [["Li", "4e", 0, 0, 0.3363], ["Pd", "2a", 0, 0, 0], ["F", "4f", 0.2939, 0.2939, 0], ["F", "8j", 0.3064, 0.3064, 0.3397]], "relaxed_in": "r²SCAN", "starting_structure": "a calculated one from the Materials Project"}, "ground_state": {"method": "r²SCAN", "program": "our DFT code", "energy_above_hull_meV_per_atom": 0, "magnetic_order": "none"}, "run_times": {"this_property": ["Our DFT code, r²SCAN single point with density of states (18 atoms, 108 k-points, 864-point k-mesh for the density of states): 12 s on 16 vCPUs (AMD EPYC)."]}}